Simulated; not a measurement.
{"film": "amorphous In–Ga–Zn oxide (In:Ga:Zn = 5:1:6)", "atoms_in_a_cell": {"In": 30, "Ga": 6, "Zn": 36, "O": 90}, "method": "Plane-wave PAW calculations in our DFT code, on periodic amorphous cells of about 72 metal atoms, which a learned potential quenched and r²SCAN relaxed. The other methods are single points there, and the nuclei are at rest. DD-PBE0 has 1/ε∞ of exact exchange, and HISS is a double range-separated hybrid. DD-RSH-CAM has Thomas and Fermi's range here, counting the d shells, which isn't fitted to ε(q) as the published method's is. In the gaps that share is 0.256 and that range 1.28 Å⁻¹, while for ε∞ DD-PBE0's share is 1.11 over r²SCAN's ε∞ of the cell. The structures are from the one k-point (¼, ¼, ¼), and the levels and masses from a 2×2×2 mesh that includes Γ. Permittivities are by perturbation theory, with the field on a shifted 2×2×2 mesh. The middle of the smooth cutoff is at 540 eV, or 510 in the hybrids and 570 in TASK, and the ageing's trials were at 330.", "film's_making": "The film is modelled by 7 cubic, periodic and stoichiometric cells of 162 atoms, with no surface and no hydrogen of their own. A learned potential cooled each from a melt, at 10 K/ps from 1,900 to 700 K, at no pressure. 1 more of this film's cells was dropped for beginning to crystallise. r²SCAN relaxed the cells to zero pressure, though a cube keeps a shear stress of about 1 GPa, and aged them: it put a vacancy (neutral, and +2) or a proton at each O, or a hydride beside each metal atom, relaxed, undid that and relaxed again, and kept any form that was over 0.04 eV lower with no O–O or metal–metal bond. A wider search can still find lower ones. A sputtered or ALD film isn't made so, and its structure may differ.", "definitions": "The gap is from the highest filled level to the lowest empty one. The former is a localised tail state, so it isn't a Tauc gap. An edge's zero is the electrostatic potential within 0.5 Å of the O nuclei, less the free atom's, as a mean. It depends on the PAW datasets, so only changes between films in one method mean anything. Those aren't band offsets, since the zero moves with O's neighbours, as a core level does. The mass is the mean of three at the conduction band's minimum, with no carriers. The ions' part is harmonic and at fixed strain, and one soft mode can raise it greatly, so a film's is its cells' median. A metal atom is bonded to each O within 2.65 Å for In, 2.4 for Ga and 2.5 for Zn. The number of atoms that a state is spread over is the inverse of the sum of their shares' squares. Bragg strength is the mean of the three largest |⟨exp(ik·r)⟩|², and crystal-like atoms are counted by Steinhardt's q₆, each for the more ordered of the cations and the anions. A cell that passed 0.35 or 25% was dropped.", "known_errors": "In one cell of InGaZnO₄, Γ alone gave gaps within 0.05 eV (1.1%) of this mesh's in r²SCAN, TASK, HSE06, PBE0, DD-RSH-CAM and G₀W₀, and finer meshes raised r²SCAN's ε∞ by 0.4%. G₀W₀'s gap there, at Γ, was 21% wider from HSE06 than from r²SCAN. Before any ageing, eight cells of InGaZnO₄ that were three times as large had mean gaps at Γ 11 ± 4% narrower in r²SCAN and 7 ± 2% in HSE06 than eight of this size (with standard errors). So the gap isn't converged in size, probably since a larger cell holds a deeper tail state. In r²SCAN those cells were 1.3 ± 0.8% denser, and their mean bonds 0.1 to 0.2% longer. For ten cells drawn at random across the films, r²SCAN in VASP (at 600 eV, with its own PAW datasets) gave gaps at Γ 1.2 to 2.7% narrower than our DFT code's, and pressures of 0.8 to 1.1 GPa, which our DFT code's stiffnesses turn into 0.8 to 1.2% more volume. With harder datasets, at 750 eV and Γ alone, one of them had −0.6 GPa.", "lab_check": "Against measured films, r²SCAN's densities of InGaZnO₄, In₂O₃ and Ga₂O₃ were 2.3% off and the peaks of six bond lengths 0.9% (root mean squares), within our bars of 5 and 2%. Ten measured gaps, of eight compositions from In:Ga:Zn 1:0:1 to Ga₂O₃, were compared with the nearest of ours. On average HSE06's were 21% too narrow, which misses our bar of 15%, r²SCAN's 56%, TASK's 25% and those of G₀W₀ on r²SCAN 6%, while HISS's were 8% too wide, DD-PBE0's 9% and DD-RSH-CAM's 34%. A measured gap is an extrapolated onset, which leaves out the tail states that set these. HSE06's changes with composition were off by 18% of the measured changes (0.14 eV), within our bar of 50%. With no bar set, for InGaZnO₄ and Ga₂O₃ the root of DD-PBE0's ε∞ was 3 to 5% under the refractive index at 620 to 980 nm, and that ε∞ with the ions' part was 1 and 10% over the static permittivity. The masses and edges weren't checked.", "cell": 2, "structure_in_r²SCAN": {"cube's_side_Å": 12.7649, "positions_Å": ["In 9.379 10.573 12.587", "In 6.325 2.666 11.263", "In 2.504 10.240 2.969", "In 4.166 11.963 6.025", "In 3.666 6.583 8.512", "In 11.216 9.044 10.094", "In 8.626 10.991 8.563", "In 2.180 9.971 7.739", "In 5.943 10.636 2.120", "In 12.517 5.466 11.591", "In 11.829 10.463 2.827", "In 0.136 9.678 12.635", "In 11.580 1.233 3.190", "In 10.891 7.441 4.286", "In 0.130 7.090 1.854", "In 5.976 9.401 7.932", "In 8.139 7.644 6.054", "In 5.755 1.812 5.683", "In 11.386 0.315 12.697", "In 0.260 1.787 10.200", "In 2.832 3.057 4.721", "In 4.566 8.327 5.340", "In 8.060 1.574 8.128", "In 3.690 0.414 3.011", "In 6.363 5.716 9.942", "In 4.281 2.771 8.477", "In 2.843 4.448 10.899", "In 1.096 3.935 8.098", "In 10.949 9.888 6.502", "In 8.870 5.845 2.370", "Ga 10.564 3.980 4.660", "Ga 5.742 7.031 2.378", "Ga 1.874 12.736 0.360", "Ga 4.986 12.760 12.650", "Ga 2.325 0.161 8.344", "Ga 11.337 3.866 1.522", "Zn 8.797 5.406 12.005", "Zn 3.501 10.073 12.621", "Zn 8.723 12.533 2.464", "Zn 7.356 11.066 5.249", "Zn 1.765 8.005 10.623", "Zn 0.892 8.804 5.042", "Zn 5.894 4.877 0.605", "Zn 10.277 7.820 0.494", "Zn 0.583 12.104 5.409", "Zn 8.601 9.205 2.934", "Zn 6.252 2.003 2.149", "Zn 8.181 8.256 10.126", "Zn 3.669 2.697 0.774", "Zn 1.867 4.623 1.841", "Zn 3.215 6.672 0.130", "Zn 1.187 11.311 10.449", "Zn 7.180 8.355 0.318", "Zn 0.395 7.484 8.088", "Zn 9.032 2.429 0.860", "Zn 10.056 5.840 9.432", "Zn 0.616 5.324 5.139", "Zn 5.287 5.191 6.510", "Zn 10.522 3.323 7.783", "Zn 4.875 7.977 10.941", "Zn 5.500 12.754 9.301", "Zn 11.461 12.341 8.403", "Zn 6.610 10.661 11.220", "Zn 9.938 2.901 10.727", "Zn 7.897 4.432 7.320", "Zn 12.534 2.131 6.131", "Zn 8.402 2.218 4.218", "Zn 2.814 6.731 3.572", "Zn 6.931 4.654 4.240", "Zn 11.180 6.197 6.991", "Zn 9.892 12.631 5.913", "Zn 8.233 0.320 11.665", "O 7.679 2.552 6.311", "O 10.855 6.701 2.281", "O 6.306 2.807 3.942", "O 10.572 4.827 11.071", "O 11.068 1.373 10.845", "O 0.397 12.631 9.235", "O 0.774 10.602 4.203", "O 6.234 12.511 5.925", "O 6.450 11.129 8.971", "O 6.279 1.791 9.085", "O 11.360 5.524 5.132", "O 6.237 0.557 11.445", "O 0.753 3.851 10.420", "O 6.543 9.044 5.818", "O 2.083 4.885 3.821", "O 9.708 5.178 7.624", "O 4.383 3.059 10.553", "O 5.624 2.942 0.618", "O 3.146 2.437 2.679", "O 10.723 10.407 8.626", "O 11.664 11.920 6.449", "O 9.705 0.611 4.148", "O 0.345 9.123 6.910", "O 9.310 12.578 0.523", "O 2.711 11.290 9.257", "O 11.423 10.988 12.013", "O 1.229 3.479 6.000", "O 11.035 2.057 1.159", "O 11.595 7.144 9.284", "O 4.197 0.517 7.908", "O 3.804 1.123 5.004", "O 5.451 0.036 1.742", "O 2.969 4.622 8.661", "O 10.635 2.680 5.928", "O 12.132 7.578 12.607", "O 11.788 12.311 1.990", "O 9.646 8.766 11.389", "O 6.795 5.448 2.439", "O 5.126 6.659 0.675", "O 7.134 5.728 5.892", "O 9.043 3.121 9.010", "O 0.348 5.779 7.201", "O 2.185 8.042 8.693", "O 2.729 8.581 4.372", "O 8.908 4.209 3.913", "O 8.536 6.930 0.524", "O 2.113 12.205 2.096", "O 4.138 9.890 6.855", "O 6.123 4.583 8.246", "O 9.604 4.366 0.995", "O 2.067 11.925 6.701", "O 8.338 6.345 10.142", "O 2.142 1.953 8.805", "O 1.770 11.042 12.309", "O 12.763 4.848 0.920", "O 7.310 10.416 0.417", "O 4.448 3.393 6.332", "O 2.982 4.400 0.259", "O 0.565 9.280 1.840", "O 8.754 7.481 3.963", "O 9.515 0.152 7.974", "O 0.453 9.428 10.509", "O 6.620 8.632 11.250", "O 3.415 0.929 12.746", "O 8.475 11.400 10.715", "O 11.676 3.402 3.295", "O 8.939 10.867 6.344", "O 8.108 1.616 2.310", "O 4.759 6.835 3.861", "O 4.075 9.793 1.664", "O 6.939 4.676 11.692", "O 1.644 6.237 11.324", "O 10.232 7.846 6.410", "O 4.168 11.274 3.995", "O 8.046 8.875 8.272", "O 0.615 0.878 12.201", "O 10.082 9.532 1.617", "O 4.819 11.161 11.799", "O 7.728 11.011 3.312", "O 12.251 2.558 8.138", "O 6.730 8.575 2.281", "O 5.392 7.724 8.955", "O 2.137 6.680 1.736", "O 10.868 9.556 4.390", "O 4.066 6.657 6.501", "O 0.295 1.066 4.636", "O 3.237 8.382 11.802", "O 4.364 6.040 10.576", "O 0.275 7.244 4.073", "O 8.405 2.245 11.791"], "greatest_shear_stress_from_being_held_cubic_GPa": 0.9}, "network_in_r²SCAN": {"percent_of_atoms_by_their_number_of_bonds": {"In": {"4": 7, "5": 47, "6": 43, "7": 3}, "Ga": {"4": 83, "5": 17}, "Zn": {"4": 81, "5": 19}, "O": {"3": 23, "4": 77}}, "bonds'_quartiles_Å": {"In–O": [2.117, 2.164, 2.218], "Ga–O": [1.831, 1.853, 1.883], "Zn–O": [1.95, 1.988, 2.051]}, "percent_of_linked_polyhedra_that_share": {"a corner": 79, "an edge": 21, "a face": 0}, "radius_of_a_cell's_widest_void_to_the_nuclei_Å": 2.5, "Bragg_strength": 0.19, "percent_of_crystal-like_atoms": 9, "mean_Bader_charges_e": {"In": 1.92, "Ga": 1.92, "Zn": 1.3, "O": -1.29}}, "edge_states_in_HSE06": {"highest_filled": {"atoms_that_it_is_spread_over": 9, "percent_on": {"In": 2, "Ga": 0, "Zn": 12, "O": 85}}, "lowest_empty": {"atoms_that_it_is_spread_over": 137, "percent_on": {"In": 27, "Ga": 2, "Zn": 21, "O": 49}}}, "warnings_on_these_values": ["permittivities: soft_polar_mode"], "values": {"gap, in eV": {"r²SCAN": 1.1, "TASK": 1.99, "HSE06": 2.17, "HISS": 3.07, "DD-PBE0": 2.92, "DD-RSH-CAM": 3.73, "G₀W₀ on r²SCAN": 2.49}, "valence edge against a reference at the O atoms, in eV": {"r²SCAN": -10.24, "TASK": -10.76, "HSE06": -11.06, "HISS": -12.1, "DD-PBE0": -11.51, "DD-RSH-CAM": -12.37}, "conduction edge against a reference at the O atoms, in eV": {"r²SCAN": -9.14, "TASK": -8.76, "HSE06": -8.89, "HISS": -9.02, "DD-PBE0": -8.59, "DD-RSH-CAM": -8.63}, "electron's effective mass, in m₀": {"r²SCAN": 0.209, "TASK": 0.27, "HSE06": 0.242}, "optical permittivity ε∞": {"r²SCAN": 4.39, "DD-PBE0": 3.9}, "ions' part of the static permittivity": {"r²SCAN": 8.8}, "density, in g/cm³": {"r²SCAN": 6.11}, "mean In–O bond, in Å": {"r²SCAN": 2.179}, "mean Ga–O bond, in Å": {"r²SCAN": 1.868}, "mean Zn–O bond, in Å": {"r²SCAN": 2.013}, "mean number of bonds of In": {"r²SCAN": 5.43}, "mean number of bonds of Ga": {"r²SCAN": 4.17}, "mean number of bonds of Zn": {"r²SCAN": 4.19}, "mean number of bonds of O": {"r²SCAN": 3.77}}, "ageing_in_r²SCAN": {"trials": 342, "of_which_lowered_the_cell": 0, "lower_forms_taken": 0, "each_cell's_fall_in_energy_eV": [0.0], "like_trials_afterwards_at_random_sites": 24, "falls_of_over_0.04_eV_in_those": []}, "note_on_the_runs": "A run of the ageing, or of its test, holds dozens to hundreds of relaxations, of which only the longest gives the steps and atoms below. A figure in a warning there is one run's.", "run_times": ["anneals by molecular dynamics, and relaxations with a learned potential, and not DFT, 7 runs (162 atoms): 118 to 1,031 s each on one shared H100.", "r²SCAN relaxation of the atoms and the volume, in our DFT code (162 atoms): 11 s on one H200.", "r²SCAN relaxations that age the cell, in our DFT code, 2 runs (161 to 163 atoms): 212 to 1,217 s each on one H200.", "permittivities by perturbation theory, in r²SCAN and then DD-PBE0, in our DFT code (162 atoms): 170 s on one H200.", "single points in r²SCAN, TASK, HSE06, HISS, DD-PBE0, DD-RSH-CAM, with the search for lower states, in our DFT code (162 atoms): 173 s on one H200.", "G₀W₀ on r²SCAN, in our DFT code (162 atoms): 39 s on one H200.", "effective masses by perturbation theory, in r²SCAN, TASK and HSE06, in our DFT code (162 atoms): 25 s on one H200.", "r²SCAN relaxations that test the cell's ageing, in our DFT code (161 atoms): 108 s on one H200."]}